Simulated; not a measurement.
{"formula": "Ba5Ru2O10", "space_group": "P6_3/mmc", "property": "core-level shift in X-ray photoemission", "of": {"line": "Ru 3d", "reference": "ruthenium, in space group 194"}, "method": {"name": "r²SCAN without spin–orbit coupling, with a core electron taken out of one atom in a supercell of 136 atoms, and the valence electrons relaxed (ΔSCF). Our own script subtracts the reference crystal's result", "program": "VASP 6.6.1, with our DFT code and pydefect 0.10.1 for a charged supercell's images", "known_error": "Our only tests on magnets were ten lines of Fe, Co, Ni, NiO, Co₃Sn₂S₂, CuBi₂O₄ and VN (to which r²SCAN gives moments), of which divalent Cu's lay 1.5 eV below the measured one, and the others from 0.7 below to 0.4 above, while in ionic oxides without moments most lines were about 1 eV too high."}, "notes": ["The hole leaves the supercell charged. The screening part includes a correction of +0.26 eV for its periodic images, with the electrons' permittivity of 5.2 to 6.5 that our DFT code gives in PBEsol+U.", "Counted from the valence band's top, as the known error's measurements of such crystals are too, a shift tells as much of that top as of the atom's charge. Counted from the Fermi level, as most spectra are, the line would lie higher by up to that top's real distance from the conduction band. The top is r²SCAN's, whose error differs between kinds of state, so a small shift between two crystals with unlike tops may be the functional's.", "A positive shift is a higher binding energy than the reference's. The initial-state part is from the level's depth in the ground state, and the screening part is positive where the hole is screened less well than in the reference. Satellites, vibrations and surfaces are left out.", "The level's depth is from the crystal's own cell, and the screening part from two runs of the supercell with the same settings, with the hole and without. There the hole's atom is a species of its own, and the others may have softer PAW files.", "The reference was calculated at its measured structure.", "The remaining notes are on the crystal's structure and ground state.", "A real form can lie above another if it is made at high pressure or temperature. DFT can also misrank two forms, as r²SCAN puts rutile above anatase, and hcp Co above bcc.", "r²SCAN can choose the wrong magnetic order, or give one to a crystal that really has none."], "caution": "Some of these results are doubtful; see the notes after them.", "values": {"binding_energy_shift_eV": null, "counted_from": "the valence band's top", "reference_counted_from": "the Fermi level"}, "structure": {"cell": {"a": 5.969, "c": 17.891}, "sites": [["Ba", "2c", "1/3", "2/3", 0.25], ["Ba", "4e", 0, 0, 0.1355], ["Ba", "4f", "1/3", "2/3", 0.0155], ["Ru", "4f", "1/3", "2/3", 0.6733], ["O", "2a", 0, 0, 0], ["O", "6h", 0.813, 0.626, 0.25], ["O", "12k", 0.4878, 0.9756, 0.6165]], "relaxed_in": "r²SCAN", "starting_structure": "a measured one from the Crystallography Open Database"}, "ground_state": {"method": "r²SCAN", "program": "our DFT code", "energy_above_hull_meV_per_atom": 9, "magnetic_order": "antiferromagnetic"}, "notes_on_the_results": {"notes": ["Without any hole, VASP's electrons ended with other moments or a much narrower gap, and so not in the crystal's own state. These numbers are that other state's, and aren't counted as this crystal's values.", "These are the figures that aren't counted. Ru: 282.13 eV, which is 2.13 higher than in ruthenium: +1.20 from the level's depth in the ground state, and +0.93 from the screening of the hole.", "The spins were started in the crystal's antiferromagnetic order. The reference, ruthenium, is calculated with no moments allowed, so any shift includes what the moments themselves do. The calculated moment on Ru, if it is real, would split the line into a multiplet. That is left out, since the level is averaged over both spins, so a spectrum's tallest peak may lie elsewhere. With the hole, the moments of other atoms changed markedly, which they may have no time to do in photoemission, so the energy may be too low.", "In r²SCAN, whose gaps are usually too narrow, the hole pulls an empty level down to the valence band, and 0.1 electrons fall into it. That makes the energy less sure than usual. If a real hole does so too, its line has satellites, and this is the energy of its best screened part.", "The remaining notes are on the crystal's structure and ground state.", "The crystal lies 9 meV per atom above another structure of this formula, one built by analogy with a form of Ba₅Nb₂O₁₀, in space group C222_1.", "Without a U, the gap in r²SCAN of a compound with moments on an open d shell can be several times too narrow.", "The ground state leaves out spin–orbit coupling, which is strong on Ru, and can change or remove the moments, and with them the order and any gap."]}, "run_times": {"this_property": ["Our DFT code, PBEsol+U DFPT permittivity and Born charges with their ground state (68 atoms, 24 k-points, 64-point k-mesh for the field's response in a reduced basis, spin-polarised): 53 min on 32 vCPUs (Intel Xeon).", "pydefect, image-charge correction: 1 s on 4 vCPUs (Intel Xeon).", "Its runs, timed or not, include those on its reference."]}}